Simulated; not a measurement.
{"formula": "CsNaIrCl6", "space_group": "P312", "property": "magnetic ground state among collinear orders", "method": {"name": "r²SCAN+rVV10", "program": "The DFT code, and the DFT code for spin–orbit coupling, in r²SCAN's locally collinear form", "known_error": "On insulators without a U in our tests, it told rightly whether a magnet has a net moment or is an antiferromagnet in 124 of 135, missed measured ordered moments by 0.4 μB on average, and gave an order to 9 of 22 that really have none. Its competing phases and elements may have used any of our builds. Put on one zero, their energies agreed within 0.13 meV per atom in nine of ten, but about one magnetic run in fifty ended in another state."}, "notes": ["The moments are spins alone, and a site's is that within a sphere whose radius is about 0.4 of its atom's shortest bond. That holds only a third to three quarters of a 4d or 5d ion's spin.", "The values with spin–orbit coupling rest on a further run, with no atom moved and the spins started along c. All the others leave it out.", "The ground state's two gaps alone don't show whether spin–orbit coupling has inverted the bands.", "Without a U, the gap in r²SCAN+rVV10 of a compound with moments on an open d shell can be several times too narrow.", "The magnetic orders were compared without spin–orbit coupling, which is strong on Ir, and can change which is lowest."], "caution": "Some of these results are doubtful; see the notes after them.", "structure": {"cell": {"a": 6.693, "c": 7.473}, "sites": [["Cs", "1a", 0, 0, 0], ["Na", "1d", "1/3", "2/3", 0.5], ["Ir", "1f", "2/3", "1/3", 0.5], ["Cl", "6l", 0.3846, 0.0471, 0.68]], "relaxed_in": "r²SCAN+rVV10", "starting_structure": "a calculated one from the Alexandria database"}, "values": {"magnetic_order": "antiferromagnetic", "kind_of_order_is_decided_in_this_method": true, "net_moment_μB_per_formula_unit": 0.0, "site_moments_μB": {"Ir": [0.55, -0.55], "Cl": [0.03, -0.03]}, "with_spin_orbit": {"sizes_of_spin_moments_μB": {"Ir": 0.11}}, "without_it_on_the_same_k_points": {"sizes_of_spin_moments_μB": {"Ir": 0.56}}, "list_of_orders": [{"order": "the ground state's order (spins opposed in 2/3 of the Ir–Ir pairs at 6.69 Å and all at 7.47 Å)", "energy_meV_per_magnetic_atom": -1.0}, {"order": "spins opposed in none of the Ir–Ir pairs at 6.69 Å and all at 7.47 Å", "energy_meV_per_magnetic_atom": -0.6}, {"order": "spins opposed in 2/3 of the Ir–Ir pairs at 6.69 Å and none at 7.47 Å", "energy_meV_per_magnetic_atom": -0.4}, {"order": "parallel spins", "energy_meV_per_magnetic_atom": 0}]}, "ground_state": {"method": "r²SCAN+rVV10", "program": "The DFT code, and the DFT code for spin–orbit coupling, in r²SCAN's locally collinear form", "energy_above_hull_meV_per_atom": 86}, "notes_on_the_results": {"notes": ["By their coarse meshes of k-points, the list's energies can be several meV off.", "Spins are opposed in 2/3 of the Ir–Ir pairs at 6.69 Å and in all at 7.47 Å. The spins form alternating (101) layers, 4.6 Å apart. With its spins parallel, the net moment is 1.00 μB per formula unit, which counts the spin outside the spheres too.", "This is the lowest state found from five collinear starts. The list's distances and energies, per Ir, are from rougher runs with fewer k-points, on the structure relaxed from parallel spins. With the full k-points, and relaxed only where that promised a gain, this state lies 1.0 meV per Ir below parallel spins. Relaxing this order promised next to no gain, so its structure is the one to which the parallel start relaxed. The list leaves out the state without moments, which lies at +148.", "The two runs' gaps are 0.54 eV with the coupling and 0.30 eV without it. The gap with the coupling is given as it stands, so its difference from the ground state's own gap includes the change of PAW data. The spins' common axis was held where it started, and another may be lower in energy.", "With spin–orbit coupling, Ir's spin density can point many ways within each atom, and r²SCAN has no unique form for that. The run with it takes the locally collinear form, which follows the spin's direction at each point. The gap and Ir's spin can depend strongly on that choice, and on the code. The projected form, which is the DFT code's default and takes only the spin along one axis, tends to give narrower gaps, and the multicollinear form wider ones. None is known to be the most accurate.", "The integral of the spin density's size, whatever its direction, is 1.09 μB per formula unit with the coupling and 1.09 without it."]}}